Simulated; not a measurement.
{"formula": "Na3AgO2", "space_group": "Ibam", "property": "point defect", "of": {"defect": "interstitial Ag"}, "method": {"name": "r²SCAN supercell at one k-point, searched from several starting structures in PBEsol, corrected for its size, and set against HSE06's band edges", "program": "VASP 6.6.1, with our DFT code for the band edges and the permittivity, and pydefect 0.10.1 for the correction"}, "notes": ["Charges from +3 to −1 were calculated, in a supercell of 60 atoms whose images lie 10.2 Å apart. There, at one mean-value k-point, away from Γ, VASP relaxed ten defect structures with PBEsol, and then, with r²SCAN, the best at each charge that the defect held. A relaxation stops, often at its first step in the second functional, once it is predicted to gain under 4 meV more in the first or 8 meV in the second, and that gain is counted. One that runs out of steps may have up to 50 meV left. The size correction (after Kumagai and Oba) uses a static permittivity of 6.8 to 7.1 by axis.", "Where Ag has a partly filled d or f shell, its levels are less sure, since r²SCAN misplaces such a shell.", "O₂ is taken as no richer than at 1000 K and 1 bar, and all else is at 0 K.", "Only its likeliest places were calculated, so a lower one may have been missed. Only the nearest neighbours are listed, so longer bonds may be left out.", "The remaining notes are on the crystal's structure and ground state.", "r²SCAN puts Cu's and Ag's filled d levels too high, so such a compound's gap is typically 0.8 to 1.5 eV too narrow, and can close."], "caution": "Some of these results are doubtful; see the notes after them.", "structure": {"cell": {"a": 5.432, "b": 10.843, "c": 5.882}, "sites": [["Na", "4a", 0, 0, 0.25], ["Na", "8g", 0, 0.2604, 0.25], ["Ag", "4d", 0.5, 0, 0], ["O", "8j", 0.2258, 0.1353, 0]], "relaxed_in": "r²SCAN", "starting_structure": "a measured one from the Crystallography Open Database"}, "values": {"host_band_gap_eV": 2.28, "stable_charges": [1, 0], "further_charges_may_be_stable": true, "transition_levels": [{"charges": "+1/0", "above_valence_band_eV": null, "below_conduction_band_eV": null}], "formation_energy_with_fermi_level_at_valence_band_top_eV": {"+1": 2.07, "0": null}, "formation_energy_with_fermi_level_in_mid_gap_eV": 3.21, "growth_for_these_energies": {"favours_the_defect": "most", "chemical_potentials_from_elements_at_0_K_eV": {"Ag": 0.0}, "in_equilibrium_with": ["elemental Ag"]}, "opposite_growth": {"chemical_potentials_from_elements_at_0_K_eV": {"Ag": -0.32}, "in_equilibrium_with": ["O₂ gas at 1000 K and 1 bar", "solid Na₂O from the Materials Project"], "adds_to_formation_energy_eV": 0.32}, "unpaired_electrons": {"+1": 0, "0": 1}}, "ground_state": {"method": "r²SCAN", "program": "our DFT code", "energy_above_hull_meV_per_atom": 0, "magnetic_order": "none"}, "notes_on_the_results": {"notes": ["Aligned by the mean electrostatic potential, HSE06's valence-band top lies 0.53 eV below r²SCAN's, and its conduction-band bottom 0.20 eV above r²SCAN's, whose gap is 1.55 eV with the supercell's settings. Unless it is said below, a deep level stays put while those edges move, so its depth changes by that edge's shift.", "It isn't known whether the defect can turn negative.", "At a charge of +1, it has 2 O at 2.27 to 2.37 Å, 1 Ag at 2.51 Å and 6 Na at 2.52 to 2.64 Å. At a charge of 0 the defect has the localised electron. 24% of its orbital is on one Ag, with 15% on another Ag and 17% in all on two O nearby. The first Ag's 2 bonds to O, of 2.27 to 2.37 Å, lengthen by between 0.06 and 0.11 Å. Farther out, four O at 2.91 to 3.22 Å move most, by 0.15 Å outwards.", "The following capture's numbers are only for information, and aren't settled, since the energy of one of its two charges isn't. At a charge of 0 the defect can capture a hole from the valence-band top, which frees 1.60 eV. The atoms then move, by 1.9 amu^½ Å in mass-weighted distance, and give 0.68 eV to phonons, so the emission peaks at 0.92 eV. Of that relaxation, 0.24 eV is the correction for the cell's size, mostly for the ions' polarisation beyond it. The motion and its forces are only those within the cell. By the forces that set off that motion, the phonons' mean energy is 45 meV, and so the Huang–Rhys factor is 15. That makes the band 0.41 eV wide at half its height in the cold, and 0.49 eV at 300 K. The two states' parabolas cross 0.31 eV up, which is the classical barrier to capture without light. Any error in HSE06's gap passes into these energies.", "At a charge of 0 the electron is loosely trapped. In our tests such ones came out up to 1.1 eV deeper than in HSE06, so that charge's energy and levels aren't settled.", "These numbers aren't settled, and are only for information. With the Fermi level at the valence-band top, the formation energy came out at 3.67 eV at a charge of 0. A localised carrier's energy is from an orbital of the distorted cell without it, and moves with its band edge from r²SCAN to HSE06. Counted from the valence-band top, the runs put the level (+1/0) at 1.60 eV.", "The remaining notes are on the crystal's structure and ground state.", "Learned potentials relaxed some other structures of this formula and put them higher, and DFT didn't calculate them, so one may still be lower."], "on_the_method": {"known_error": "This sort of defect wasn't checked systematically, but donors' levels deeper than 0.1 eV were 0.4 eV from measured ones on average, and anion vacancies' 0.6 eV; formation energies were 0.5 eV off for Schottky and Frenkel pairs, nearly all in halides, and a like calculation of neutral oxygen vacancies was 0.8 eV off."}}, "run_times": {"this_property": ["Our DFT code, r²SCAN single point (12 atoms, 72 k-points): 8 s on 4 vCPUs (AMD EPYC).", "Our DFT code, HSE06 single point with band energies (12 atoms, 75 k-points, bands at 1 k-point): 37 s on 16 vCPUs (AMD EPYC).", "Our DFT code, r²SCAN single point with band energies (12 atoms, 135 k-points, bands at 4 k-points): 12 s on 4 vCPUs (AMD EPYC).", "Our DFT code, r²SCAN DFPT Γ-point phonons, permittivity and Born charges with their ground state (12 atoms, 96 k-points, further k-points of its own for the field's response): 38 s on 16 vCPUs (AMD EPYC).", "pydefect, finite-size charge corrections, 17 runs: 2 to 5 s each on 4 vCPUs, summing to 46 s.", "Its runs, timed or not, include those on the perfect crystal, and any on an element, but not those behind its hull of competing phases."]}}